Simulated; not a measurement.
{"formula": "Bi2I4O13", "space_group": "P2_12_12_1", "property": "the band gap in LAK, TASK, mTASK or HLE17, semilocal stand-ins for a hybrid", "method": {"name": "a meta-GGA made for gaps, starting from the crystal as relaxed in r²SCAN", "program": "VASP 6.6.1", "settings": {"functional": "TASK"}, "run_in": "TASK", "in_general": "Each meta-GGA is self-consistent on the ground state's structure and magnetic order, without spin–orbit coupling. Against measured gaps, our mean signed errors for s–p semiconductors and for insulators over 4.5 eV were: TASK +0.1 and −0.5 eV, mTASK +0.4 and +0.5, LAK −0.2 and −2.4, HLE17 −0.3 and −1.7, and r²SCAN −0.6 and −2.5. All were low for oxides with empty d shells, and TASK averaged −0.7 in oxides and fluorides. VASP gives the levels, and our own scripts find the band edges. Any check in GPAW calls Libxc through a wrapper of our own for LAK and HLE17, and makes some of its PAW files afresh.", "caveats": ["With Tl, Pb or Bi, TASK's gaps lay 0.9 eV over the measured ones on average in our 15 tests, partly for want of spin–orbit coupling."]}, "notes": ["With Tl, Pb or Bi, TASK's gaps lay 0.9 eV over the measured ones on average in our 15 tests, partly for want of spin–orbit coupling."], "values": {"band_gap_in_TASK_in_eV": 4.19, "excess_of_the_least_direct_gap_over_the_band_gap_in_TASK_in_eV": 0}, "structure": {"cell": {"a": 5.763, "b": 12.386, "c": 16.952}, "sites": [["Bi", "4a", 0.2115, 0.1535, 0.174], ["Bi", "4a", 0.2317, 0.5127, 0.2031], ["I", "4a", 0.0607, 0.1409, 0.9694], ["I", "4a", 0.1172, 0.5485, 0.9272], ["I", "4a", 0.1839, 0.8286, 0.2368], ["I", "4a", 0.2377, 0.8334, 0.9099], ["O", "4a", 0.0257, 0.0695, 0.3968], ["O", "4a", 0.0384, 0.5076, 0.5588], ["O", "4a", 0.0408, 0.6324, 0.4263], ["O", "4a", 0.0619, 0.1673, 0.5574], ["O", "4a", 0.0787, 0.5358, 0.8203], ["O", "4a", 0.094, 0.9446, 0.5509], ["O", "4a", 0.087, 0.3307, 0.2028], ["O", "4a", 0.0902, 0.8465, 0.8145], ["O", "4a", 0.1012, 0.2897, 0.39], ["O", "4a", 0.0908, 0.9829, 0.2239], ["O", "4a", 0.1068, 0.1528, 0.8147], ["O", "4a", 0.1322, 0.6671, 0.2633], ["O", "4a", 0.1923, 0.717, 0.5606]], "relaxed_in": "r²SCAN", "starting_structure": "a measured one from the Crystallography Open Database"}, "notes_on_the_results": {"notes": ["Band gap in TASK, by VASP, on the structure that r²SCAN gave: 4.19 eV, direct, at Γ.", "Band gap in r²SCAN itself, by our DFT code in the ground state: 3.62 eV, direct, at Γ."]}, "run_times": {"this_calculation": ["VASP, TASK ground state and band-edge search (76 atoms, 8 k-points): 3.2 h on 16 vCPUs (AMD EPYC)."]}}